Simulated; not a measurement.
{"formula": "MnMoN2", "space_group": "Pbcm", "property": "Bader charges", "method": {"name": "r²SCAN, with Bader's analysis of the density", "program": "our DFT code", "known_error": "In our tests on over 100 crystals, our DFT code's and VASP's mean charges of an element differed by 0.01 e in the median, and by about 0.3 e at most, in perchlorates, where our DFT code's match a calculation with all the electrons."}, "notes": ["A Bader charge is not an oxidation state: in a salt it's usually smaller, and in an alloy it also counts how the atoms share the space.", "Our own script averages the atoms' charges, and gives any maximum of the density on a bond between two like atoms of a non-metal or metalloid to those atoms.", "The remaining notes are on the crystal's structure and ground state.", "r²SCAN can choose the wrong magnetic order, or give one to a crystal that really has none."], "caution": "The crystal's structure or ground state is in some doubt; see the notes after the results.", "values": {"mean_charges_e": {"Mn": 1.33, "Mo": 1.65, "N": -1.49}, "mean_basin_volumes_Å3": {"Mn": 9.0, "Mo": 10.6, "N": 10.3}}, "structure": {"cell": {"a": 2.896, "b": 5.037, "c": 11.014}, "sites": [["Mn", "4c", 0.2117, 0.25, 0], ["Mo", "4d", 0.2504, 0.2491, 0.25], ["N", "8e", 0.2526, 0.5838, 0.6319]], "relaxed_in": "r²SCAN", "starting_structure": "a calculated one from the Materials Project"}, "ground_state": {"method": "r²SCAN", "program": "our DFT code", "energy_above_hull_meV_per_atom": 11, "magnetic_order": "antiferromagnetic"}, "notes_on_the_results": {"notes": ["The remaining notes are on the crystal's structure and ground state.", "The crystal's relaxation began in space group P6_3/mmc with 8 atoms in the primitive cell, and didn't keep that symmetry.", "The crystal lies 11 meV per atom above another structure of this formula, one from our own calculations in space group P6_3/mmc.", "A non-collinear magnetic order, of which none was calculated, is likely to be lower.", "Without a U, the gap in r²SCAN of a compound with moments on an open d shell can be several times too narrow."]}, "run_times": {"this_property": ["Our DFT code, r²SCAN single point with Bader charges (32 atoms, 192 k-points, spin-polarised): 47 s on 16 vCPUs (AMD EPYC)."]}}